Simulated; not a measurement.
{"formula": "Sc5CuIn4", "space_group": "P4/mmm", "property": "orbital make-up of the electronic states", "method": {"name": "r²SCAN, with Löwdin's projections of the states", "program": "our DFT code", "known_error": "In our tests on 61 crystals, our DFT code and VASP agreed within 0.05 eV on a centre and 1 point on a share nine times in ten, but another choice of orbitals often changes a share by 10 to 60% of itself, and typically moves a centre by 0.1 eV, or by 0.3 for an early metal's d and 0.7 for a metal's p."}, "notes": ["Our DFT code projects the states on free atoms' orbitals, made orthogonal by Löwdin's method, and our own script averages over energy, so counts and shares are approximate.", "A shell's centre is the mean energy of the middle 80% of its filled states, over all its element's atoms, and its marks are the means around their 10% and 90% points. Its count includes its share of the bonds, so a formally empty shell has one too.", "Energies are from the Fermi level, and states are counted down to −12 eV, or −17 for Sc 3d, In 5s and In 5p. A shell may have gaps between its marks, so its centre is a mean and needn't be a level. Weight in a distant band can pull a mark far out, and the centre too.", "Densities of states are of both spins, and are converged to about 5%, except beside narrow peaks and in dips. Those at the Fermi level are averaged over about 0.1 eV, so beside a steep edge they take in its tail.", "The rest of the states lies in shells that aren't named, such as most elements' outer s, or in no orbital, as between the atoms. Most metals' empty p shells aren't projected on, so their neighbours' counts and shares take in part of that weight.", "The d shell of Sc is wide enough to take in part of the neighbours' states, so its weight in the filled states and at the Fermi level can be too high.", "These states are calculated without spin–orbit coupling, which would split In 5p.", "The remaining notes are on the crystal's structure and ground state.", "r²SCAN can give a metal moments that are too large, or that the real one lacks, and can choose the wrong order."], "caution": "The crystal's structure or ground state is in some doubt; see the notes after the results.", "values": {"filled_shells": {"Sc 3d": {"electrons_per_atom": 1.9, "centre_eV": -1.64, "lower_mark_eV": -4.6, "upper_mark_eV": -0.3}, "Cu 3d": {"electrons_per_atom": 9.7, "centre_eV": -3.49, "lower_mark_eV": -3.9, "upper_mark_eV": -2.8}, "In 5s": {"electrons_per_atom": 1.2, "centre_eV": -5.95, "lower_mark_eV": -8.1, "upper_mark_eV": -2.8}, "In 5p": {"electrons_per_atom": 2.5, "centre_eV": -2.56, "lower_mark_eV": -6.2, "upper_mark_eV": -0.8}}, "states_at_the_fermi_level_per_eV_per_atom": 0.58, "mean_states_per_eV_per_atom_in_ranges_from_the_fermi_level": {"−1.5 to 0 eV": 0.6, "−0.3 to 0 eV": 0.52, "0 to 0.3 eV": 0.69, "0 to 1.5 eV": 0.88}, "shares_at_the_fermi_level_percent": {"Sc 3d": 76, "In 5p": 13, "Cu 3d": 2, "In 5s": 2, "the rest": 7}, "states_at_the_fermi_level_per_eV_per_atom_of_its_element": {"Sc 3d": 0.88, "Cu 3d": 0.12, "In 5s": 0.023, "In 5p": 0.19}}, "structure": {"cell": {"a": 3.255, "c": 20.084}, "sites": [["Sc", "1a", 0, 0, 0], ["Sc", "2g", 0, 0, 0.2126], ["Sc", "2g", 0, 0, 0.4218], ["Cu", "1d", 0.5, 0.5, 0.5], ["In", "2h", 0.5, 0.5, 0.1064], ["In", "2h", 0.5, 0.5, 0.3176]], "relaxed_in": "r²SCAN", "starting_structure": "a calculated one from the Alexandria database"}, "ground_state": {"method": "r²SCAN", "program": "our DFT code", "energy_above_hull_meV_per_atom": 17, "magnetic_order": "ferrimagnetic", "kind_of_order_is_decided_in_this_method": false}, "notes_on_the_results": {"notes": ["Within 1.5 eV of the Fermi level the density of states, per eV and atom and averaged over about 0.1 eV, is highest (1.16) at +1.25 eV. Within 1.5 eV of the Fermi level it is lowest (0.44) at −0.30 eV.", "The remaining notes are on the crystal's structure and ground state.", "The magnetic order is undecided, since the lowest states are too close to rank with confidence."]}, "run_times": {"this_property": ["Our DFT code, r²SCAN single point with density of states, 2 runs (10 atoms, 1,600-point k-mesh for the density of states, spin-polarised): 55 s (363 k-points) and 60 s (768 k-points) on 16 vCPUs (AMD EPYC)."]}}